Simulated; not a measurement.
{"formula": "Pd7In", "space_group": "I4/mmm", "property": "Bader charges", "method": {"name": "r²SCAN, with Bader's analysis of the density", "program": "our DFT code", "known_error": "In our tests on over 100 crystals, our DFT code's and VASP's mean charges of an element differed by 0.01 e in the median, and by about 0.3 e at most, in perchlorates, where our DFT code's match a calculation with all the electrons."}, "notes": ["Sites are numbered by element in the order of the structure's list, and are given only where an element's atoms differ by 0.05 e or more.", "A Bader charge is not an oxidation state: in a salt it's usually smaller, and in an alloy it also counts how the atoms share the space.", "Our own script averages the atoms' charges, and gives any maximum of the density on a bond between two like atoms of a non-metal or metalloid to those atoms.", "Electrons between the atoms, as in an electride, count as an atom's unless the density has a maximum there."], "structure": {"cell": {"a": 3.944, "c": 15.863}, "sites": [["Pd", "2a", 0, 0, 0], ["Pd", "4e", 0, 0, 0.2495], ["Pd", "8g", 0, 0.5, 0.1263], ["In", "2b", 0, 0, 0.5]], "relaxed_in": "r²SCAN", "starting_structure": "a calculated one from the Alexandria database"}, "values": {"mean_charges_e": {"Pd": -0.13, "In": 0.89}, "charges_of_unlike_sites_e": {"Pd1": -0.25, "Pd2": -0.03, "Pd3": -0.14}, "mean_basin_volumes_Å3": {"Pd": 15.6, "In": 14.1}}, "ground_state": {"method": "r²SCAN", "program": "our DFT code", "energy_above_hull_meV_per_atom": 9, "magnetic_order": "none"}, "run_times": {"this_property": ["Our DFT code, r²SCAN single point with Bader charges (8 atoms, 800 k-points): 48 s on 4 vCPUs (Intel Xeon)."]}}